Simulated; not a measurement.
{"material": "amorphous SiO₂/largely crystalline HfO₂ with an oxide layer of 75% Ac and 25% Eu", "family": "dipole layers between amorphous silica and largely crystalline hafnia", "design": {"dopant": "Eu", "codopant": "Ac", "share": 75}, "added_cations_1e14_per_cm2": {"Ac": 5.44, "Eu": 1.81}, "method": "Learned potentials made this structure. NEP89 quenched the two films, and PET-MAD relaxed them, and then, with every mass set to 25 u, melted the middle of the stack at 5000 K, held it at 3200 K for 4.5 ps, cooled it to 1400 K in 9 ps and then to 100 K, and relaxed it. r²SCAN in VASP at 420 eV (PAW, Γ point, dipole correction) then relaxed it for up to 12 steps, towards 0.12 eV/Å. Atoms tagged 0 stayed where the potentials put them, and those tagged 2 moved as one body. A threshold shift is the vacuum step of a blank, which is the same stack with a layer of HfO₂, less this stack's. The learned potential is poor for open 4f shells, so it melted Y in place of Eu, and only the DFT relaxation tells the two apart. There Eu is trivalent, with its 4f electrons held in the core, so their levels are left out of the gap. Our DFT code has no PAW file of Eu, Gd or Yb with 4f in the core, so VASP calculated these cells. The undoped ones are our DFT code's.", "check_against_measurements": "This method missed its check: for six elements, differences between mean shifts were 0.32 V off, where 0.25 was allowed and predicting no change gives 0.44. That supports a large change's direction, and not its size. The other quantities are unchecked. No measured shift was compared for Ac. No measured shift was compared for Eu.", "limits": "There is no silicon channel, gate metal or fixed charge, and the layer was put at the interface by hand. The potentials have no explicit long-range electrostatics. PET-MAD's energies favour large dipoles more than r²SCAN's do, so it probably exaggerates differences between layers. The slab's free faces can set its gap. The melt's height is fixed by an assumed volume for each oxide, which the added thickness mostly repeats.", "note": "This is one small glass. Its step scatters from glass to glass by 0.6 to 1.2 V, depending on the layer, so only the mean of many is a prediction. A state's shares are of its weight inside VASP's PAW spheres, and another division would give other shares.", "zero_of_the_shifts": "The blank only adds HfO₂ to HfO₂, which should shift nothing, yet its vacuum step lies 0.26 ± 0.05 V from that of the stack with no layer, for an unknown cause. So the zero of these shifts is unsure by about that much, and those from the blank were mostly more negative than the measured ones.", "threshold_shift_of_all_cells_V": {"mean": -0.591, "standard_error": 0.068, "cells": 127, "mean_from_the_stack_with_no_layer": -0.326}, "r2SCAN": {"vacuum_step_hafnia_less_silica_eV": 0.284, "slab_gap_eV": 3.844, "highest_filled_state_shares": {"O": 0.95, "Si": 0.0, "Hf": 0.05, "Ac": 0.0, "Eu": 0.0}, "lowest_empty_state_shares": {"O": 0.52, "Si": 0.32, "Hf": 0.01, "Ac": 0.06, "Eu": 0.08}, "threshold_shift_V": -1.169, "largest_force_left_eV_per_angstrom": 0.392, "dopants": {"Ac": {"effective_coordination_number": 5.03, "oxygen_bond_angstrom": 2.492, "share_of_its_oxygens_on_Si": 0.3, "share_of_its_oxygens_on_Hf": 0.59}, "Eu": {"effective_coordination_number": 4.36, "oxygen_bond_angstrom": 2.25, "share_of_its_oxygens_on_Si": 0.2, "share_of_its_oxygens_on_Hf": 0.5}}, "Si_O_Si_bridges": 42, "oxygens_on_one_Si": 11, "O_O_bonds": 0}, "structure_from_the_learned_potentials": {"cell_angstrom": [10.5, 10.5, 30.0], "elements": "O Si O O O O Si O O O Si O O Si O O Si Si Si O O Si O O O Si Si O Si O O O Si O O Si Si O O Si O Si O Si O O O O Si Si O O Si O O Si O O Si O O O O O O O Si O O O Si O O O Hf O O O O O Hf O O Hf O O Hf O O O Hf O O O Hf O O O Hf O Hf O O O O O O O O O O O Hf O O Hf Hf Hf O O Hf O O Hf Hf Hf Hf Hf Hf Hf O O O Hf Hf Hf O O O O O O Hf O O O Ac O O Ac O Eu O O Ac Ac Ac O O O Eu Ac O O", "tags": "01001000101100110111010010110011010010011000100000010010000101110110111111221222111211221221211221211122211212222211212222212122211111112111121211111111111111111111", "positions_angstrom": [[7.891, 5.193, 6.484], [9.365, 1.932, 10.629], [6.822, 0.282, 8.214], [1.609, 0.13, 8.165], [1.986, 1.644, 10.39], [0.536, 1.276, 6.043], [8.693, 3.921, 7.149], [8.406, 7.182, 8.186], [3.2, 9.502, 11.805], [0.491, 7.145, 8.078], [9.002, 4.67, 10.273], [7.876, 1.854, 9.997], [2.058, 3.404, 5.535], [9.74, 7.282, 9.124], [9.865, 6.031, 10.154], [6.788, 8.724, 10.14], [4.563, 2.6, 8.423], [10.346, 8.204, 11.704], [2.978, 7.95, 11.428], [7.79, 4.797, 11.305], [5.439, 8.671, 7.918], [9.272, 10.362, 12.913], [3.94, 5.146, 5.396], [1.858, 6.798, 5.805], [3.639, 7.769, 9.958], [4.308, 0.776, 6.094], [8.741, 6.215, 17.252], [0.176, 9.558, 12.588], [6.03, 9.64, 9.068], [7.02, 7.79, 6.012], [5.754, 9.82, 12.335], [4.095, 1.401, 11.996], [7.302, 1.797, 8.48], [9.791, 8.508, 10.179], [4.41, 7.724, 5.65], [0.564, 7.515, 6.482], [6.831, 8.695, 11.809], [9.622, 7.086, 5.854], [4.414, 2.258, 5.346], [3.177, 2.455, 11.138], [9.396, 1.232, 12.055], [1.221, 1.483, 8.967], [6.127, 2.892, 8.521], [3.434, 6.524, 6.132], [8.41, 4.798, 16.522], [3.928, 3.719, 7.468], [5.436, 10.142, 5.737], [4.317, 1.161, 7.686], [8.194, 6.815, 6.605], [3.628, 3.622, 5.88], [8.135, 2.38, 7.196], [8.89, 0.113, 14.408], [0.884, 2.815, 6.464], [3.536, 6.479, 7.742], [10.192, 1.282, 9.401], [1.424, 10.497, 6.543], [8.848, 4.271, 8.709], [2.868, 0.084, 5.806], [5.616, 8.594, 6.301], [9.914, 3.446, 10.906], [0.703, 9.109, 6.224], [6.56, 7.25, 12.377], [5.563, 5.962, 9.5], [4.879, 10.408, 9.936], [10.112, 3.799, 6.375], [4.088, 2.982, 9.914], [4.48, 6.891, 8.94], [1.507, 2.741, 7.98], [1.393, 7.676, 11.405], [8.262, 9.32, 12.182], [4.501, 10.414, 11.529], [9.888, 7.106, 12.793], [3.575, 3.393, 19.941], [3.414, 8.635, 20.57], [10.038, 0.577, 23.125], [8.29, 9.961, 22.838], [1.518, 1.323, 18.773], [6.538, 9.639, 24.65], [8.289, 7.237, 22.646], [8.285, 1.988, 22.638], [0.754, 8.487, 17.206], [7.696, 7.363, 16.784], [6.427, 0.7, 21.058], [4.787, 8.492, 24.227], [2.833, 3.505, 17.035], [4.075, 5.74, 15.542], [1.286, 8.493, 24.231], [1.286, 4.715, 22.84], [1.536, 5.24, 19.166], [4.787, 9.962, 22.835], [8.286, 3.239, 24.224], [9.971, 0.886, 20.955], [8.288, 4.712, 22.838], [10.25, 6.749, 17.164], [7.794, 8.974, 18.057], [3.038, 1.946, 24.594], [3.042, 7.198, 24.603], [5.501, 4.597, 17.836], [6.537, 5.826, 23.129], [2.999, 0.86, 21.033], [2.692, 1.422, 17.118], [9.844, 2.991, 14.414], [4.785, 4.714, 22.839], [6.534, 7.198, 24.598], [6.536, 1.947, 24.592], [3.168, 5.987, 21.033], [1.945, 8.02, 15.666], [4.783, 7.239, 22.643], [1.334, 1.368, 15.757], [4.785, 1.988, 22.638], [10.034, 1.945, 24.597], [1.286, 9.963, 22.838], [3.037, 0.577, 23.123], [1.284, 7.241, 22.648], [4.289, 0.71, 18.832], [8.189, 1.393, 20.313], [8.288, 8.491, 24.229], [3.422, 4.743, 18.504], [3.036, 9.639, 24.651], [1.284, 1.99, 22.641], [4.786, 3.239, 24.224], [10.039, 9.638, 24.654], [10.034, 7.196, 24.606], [1.43, 6.811, 20.426], [10.036, 5.829, 23.132], [2.527, 10.045, 19.538], [1.285, 3.241, 24.226], [6.539, 0.576, 23.123], [3.036, 5.829, 23.131], [5.917, 1.041, 17.59], [6.13, 9.686, 16.961], [3.965, 6.743, 18.592], [6.284, 2.485, 19.296], [8.216, 6.938, 20.5], [7.354, 3.91, 18.249], [4.729, 1.859, 20.546], [6.536, 4.387, 24.652], [6.429, 8.094, 19.455], [2.602, 9.758, 17.5], [4.547, 1.647, 16.219], [7.081, 2.54, 16.739], [10.036, 4.386, 24.654], [4.838, 7.254, 20.432], [3.035, 4.387, 24.654], [8.899, 3.035, 19.387], [1.183, 8.425, 19.224], [1.622, 3.262, 14.251], [6.357, 4.363, 13.953], [2.834, 3.636, 12.135], [9.383, 1.446, 16.168], [6.453, 6.002, 21.019], [5.204, 3.92, 15.72], [3.486, 6.938, 12.565], [8.282, 5.75, 18.797], [5.438, 5.228, 11.915], [0.886, 2.944, 20.374], [8.742, 4.997, 13.835], [7.825, 0.487, 18.512], [10.085, 6.098, 20.988], [8.96, 8.464, 19.595], [1.504, 7.062, 13.805], [4.378, 7.796, 16.47], [0.71, 5.288, 14.361], [9.656, 9.569, 17.045]]}, "structure_after_r2SCAN": {"cell_angstrom": [10.5, 10.5, 30.0], "elements": "O Si O O O O Si O O O Si O O Si O O Si Si Si O O Si O O O Si Si O Si O O O Si O O Si Si O O Si O Si O Si O O O O Si Si O O Si O O Si O O Si O O O O O O O Si O O O Si O O O Hf O O O O O Hf O O Hf O O Hf O O O Hf O O O Hf O O O Hf O Hf O O O O O O O O O O O Hf O O Hf Hf Hf O O Hf O O Hf Hf Hf Hf Hf Hf Hf O O O Hf Hf Hf O O O O O O Hf O O O Ac O O Ac O Eu O O Ac Ac Ac O O O Eu Ac O O", "tags": "01001000101100110111010010110011010010011000100000010010000101110110111111221222111211221221211221211122211212222211212222212122211111112111121211111111111111111111", "positions_angstrom": [[7.891, 5.193, 6.484], [9.365, 1.922, 10.631], [6.822, 0.282, 8.214], [1.609, 0.13, 8.165], [1.978, 1.648, 10.39], [0.536, 1.276, 6.043], [8.693, 3.921, 7.149], [8.406, 7.182, 8.186], [3.277, 9.429, 11.84], [0.491, 7.145, 8.078], [9.026, 4.67, 10.273], [7.874, 1.863, 9.993], [2.058, 3.404, 5.535], [9.74, 7.282, 9.124], [9.898, 6.022, 10.124], [6.822, 8.756, 10.14], [4.563, 2.6, 8.423], [10.397, 8.203, 11.644], [3.016, 7.896, 11.41], [7.818, 4.81, 11.289], [5.439, 8.671, 7.918], [9.334, 10.337, 12.932], [3.94, 5.146, 5.396], [1.858, 6.798, 5.805], [3.757, 7.721, 9.977], [4.308, 0.776, 6.094], [8.922, 6.203, 17.329], [0.238, 9.551, 12.54], [6.03, 9.64, 9.068], [7.02, 7.79, 6.012], [5.824, 9.878, 12.326], [4.09, 1.37, 11.985], [7.302, 1.797, 8.48], [9.781, 8.526, 10.146], [4.41, 7.724, 5.65], [0.564, 7.515, 6.482], [6.872, 8.714, 11.816], [9.622, 7.086, 5.854], [4.414, 2.258, 5.346], [3.171, 2.446, 11.162], [9.374, 1.187, 12.031], [1.221, 1.483, 8.967], [6.127, 2.892, 8.521], [3.434, 6.524, 6.132], [8.579, 4.808, 16.551], [3.928, 3.719, 7.468], [5.436, 10.142, 5.737], [4.317, 1.161, 7.686], [8.194, 6.815, 6.605], [3.628, 3.622, 5.88], [8.135, 2.38, 7.196], [9.036, 0.065, 14.447], [0.884, 2.815, 6.464], [3.536, 6.479, 7.742], [10.186, 1.284, 9.384], [1.424, 10.497, 6.543], [8.848, 4.271, 8.709], [2.868, 0.084, 5.806], [5.616, 8.594, 6.301], [9.925, 3.432, 10.886], [0.703, 9.109, 6.224], [6.53, 7.288, 12.384], [5.637, 5.893, 9.404], [4.864, 10.39, 9.926], [10.112, 3.799, 6.375], [4.071, 2.95, 9.908], [4.535, 6.842, 8.92], [1.507, 2.741, 7.98], [1.431, 7.71, 11.254], [8.311, 9.293, 12.211], [4.528, 10.396, 11.534], [9.938, 7.103, 12.72], [3.771, 3.521, 19.867], [4.188, 9.021, 20.331], [10.043, 0.631, 23.139], [8.295, 10.014, 22.852], [1.654, 1.244, 18.682], [6.543, 9.692, 24.664], [8.294, 7.291, 22.66], [8.291, 2.041, 22.653], [0.934, 8.454, 17.373], [7.938, 7.393, 16.843], [6.458, 0.771, 21.098], [4.792, 8.545, 24.241], [2.98, 3.366, 16.966], [4.086, 5.611, 15.848], [1.292, 8.547, 24.245], [1.292, 4.768, 22.855], [1.695, 5.183, 19.127], [4.792, 10.016, 22.85], [8.292, 3.292, 24.239], [10.004, 0.906, 21.009], [8.293, 4.766, 22.853], [10.453, 6.717, 17.363], [8.025, 8.96, 18.154], [3.044, 2.0, 24.608], [3.047, 7.251, 24.617], [5.647, 4.507, 17.843], [6.542, 5.88, 23.144], [3.033, 0.972, 21.032], [2.881, 1.306, 17.075], [10.039, 2.99, 14.463], [4.79, 4.767, 22.853], [6.539, 7.252, 24.612], [6.542, 2.0, 24.606], [3.139, 6.246, 21.076], [2.035, 8.03, 15.792], [4.789, 7.292, 22.657], [1.557, 1.286, 15.685], [4.79, 2.041, 22.653], [10.039, 1.999, 24.612], [1.292, 10.016, 22.852], [3.042, 0.631, 23.138], [1.289, 7.294, 22.662], [4.408, 0.867, 18.834], [8.242, 1.468, 20.381], [8.294, 8.544, 24.243], [3.574, 4.75, 18.319], [3.041, 9.693, 24.665], [1.289, 2.043, 22.655], [4.791, 3.292, 24.238], [10.044, 9.691, 24.668], [10.04, 7.249, 24.621], [1.347, 6.677, 20.383], [10.042, 5.882, 23.146], [2.773, 10.067, 19.564], [1.291, 3.294, 24.241], [6.544, 0.629, 23.137], [3.041, 5.882, 23.145], [6.095, 1.003, 17.684], [6.314, 9.642, 17.109], [4.17, 6.694, 18.618], [6.458, 2.523, 19.38], [8.254, 6.919, 20.518], [7.512, 3.892, 18.262], [4.811, 1.956, 20.554], [6.542, 4.44, 24.666], [6.715, 8.031, 19.54], [2.836, 9.694, 17.543], [4.764, 1.491, 16.232], [7.255, 2.481, 16.804], [10.042, 4.439, 24.669], [4.944, 7.24, 20.436], [3.04, 4.44, 24.668], [9.063, 3.002, 19.351], [1.518, 8.406, 19.387], [1.831, 3.424, 14.468], [6.426, 4.376, 13.927], [2.902, 3.633, 12.174], [9.613, 1.422, 16.219], [6.494, 5.986, 21.059], [5.351, 3.758, 15.722], [3.463, 6.858, 12.548], [8.376, 5.712, 18.836], [5.471, 5.212, 11.913], [1.049, 2.853, 20.331], [8.861, 4.955, 13.847], [7.966, 0.445, 18.643], [10.076, 5.978, 21.039], [9.263, 8.296, 19.579], [1.503, 7.22, 13.865], [4.547, 7.823, 16.511], [0.743, 5.413, 14.464], [9.873, 9.558, 17.139]]}, "run_times": ["melt and quench of 2 cells with the learned potential PET-MAD, 64 runs (164 atoms): 3,180 to 7,196 s each on 4 vCPUs (AMD EPYC).", "r²SCAN relaxation in VASP, 128 runs (164 atoms): 1,221 to 12,076 s each on 16 vCPUs (AMD EPYC, Intel Xeon).", "HSE06 single point in VASP, 4 runs (164 atoms): 1,514 to 2,201 s each on 16 vCPUs (AMD EPYC)."]}